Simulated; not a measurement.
{"material": "amorphous SiO₂/largely crystalline HfO₂ with an oxide layer of 50% Be and 50% P", "family": "dipole layers between amorphous silica and largely crystalline hafnia", "design": {"dopant": "Be", "codopant": "P", "share": 50}, "added_cations_1e14_per_cm2": {"Be": 3.63, "P": 3.63}, "method": "Learned potentials made this structure. NEP89 quenched the two films, and PET-MAD relaxed them, and then, with every mass set to 25 u, melted the middle of the stack at 5000 K, held it at 3200 K for 4.5 ps, cooled it to 1400 K in 9 ps and then to 100 K, and relaxed it. r²SCAN at 500 eV (PAW, Γ point, dipole correction) then relaxed it for up to 12 steps, towards 0.12 eV/Å. Atoms tagged 0 stayed where the potentials put them, and those tagged 2 moved as one body. The undoped stacks' and crystalline oxides' values were calculated beforehand in the DFT code, with the same PAW files. A threshold shift is the vacuum step of a blank, which is the same stack with a layer of HfO₂, less this stack's. In trials with P alone, no chain of bonds joined the silica to the hafnia in 3 of 16 cells. The shift of such a cell is that of two separate faces with the oxide between them, and not of a bonded gate stack.", "check_against_measurements": "This method missed its check: for six elements, differences between mean shifts were 0.32 V off, where 0.25 was allowed and predicting no change gives 0.44. That supports a large change's direction, and not its size. The other quantities are unchecked. No measured shift was compared for Be. No measured shift was compared for P.", "limits": "There is no silicon channel, gate metal or fixed charge, and the layer was put at the interface by hand. The potentials have no explicit long-range electrostatics. PET-MAD's energies favour large dipoles more than r²SCAN's do, so it probably exaggerates differences between layers. The slab's free faces can set its gap. The melt's height is fixed by an assumed volume for each oxide, which the added thickness mostly repeats.", "note": "This is one small glass. Its step scatters from glass to glass by 0.6 to 1.2 V, depending on the layer, so only the mean of many is a prediction. A state's shares are as the DFT code divides it among the atoms, and another division would give other shares.", "zero_of_the_shifts": "The blank only adds HfO₂ to HfO₂, which should shift nothing, yet its vacuum step lies 0.26 ± 0.05 V from that of the stack with no layer, for an unknown cause. So the zero of these shifts is unsure by about that much, and those from the blank were mostly more negative than the measured ones. This layer's mean shift is negative from the blank and positive from the stack with no layer, so the calculation doesn't show which way it moves a threshold.", "threshold_shift_of_all_cells_V": {"mean": -0.254, "standard_error": 0.106, "cells": 126, "mean_from_the_stack_with_no_layer": 0.026}, "r2SCAN": {"vacuum_step_hafnia_less_silica_eV": -1.401, "slab_gap_eV": 3.902, "highest_filled_state_shares": {"O": 0.94, "Si": 0.0, "Hf": 0.0, "Be": 0.01, "P": 0.05}, "lowest_empty_state_shares": {"O": 0.4, "Si": 0.0, "Hf": 0.59, "Be": 0.01, "P": 0.0}, "threshold_shift_V": 0.633, "largest_force_left_eV_per_angstrom": 0.108, "dopants": {"Be": {"effective_coordination_number": 3.28, "oxygen_bond_angstrom": 1.585, "share_of_its_oxygens_on_Si": 0.0, "share_of_its_oxygens_on_Hf": 0.64}, "P": {"effective_coordination_number": 3.91, "oxygen_bond_angstrom": 1.534, "share_of_its_oxygens_on_Si": 0.12, "share_of_its_oxygens_on_Hf": 0.5}}, "Si_O_Si_bridges": 47, "oxygens_on_one_Si": 2, "O_O_bonds": 0}, "structure_from_the_learned_potentials": {"cell_angstrom": [10.5, 10.5, 29.0], "elements": "O Si Si O O Si Si O O Si O O O O O O Si Si O O O O O Si O O O O O Si O O Si Si Si O O O O O Si O Si O O Si O Si O O O O O O Si Si Si O Si O Si O O O O O Si Si Si O O O O O Hf O O O O O Hf O Hf O Hf O O O O Hf O O O O O Hf O Hf Hf O Hf O O Hf Hf O O O O Hf O O Hf O O Hf Hf O Hf Hf O Hf Hf O O O Hf O O O O Hf O Hf O O Hf Hf O O O O O O O O O O Be O O P Be O O Be O P O O O P P O O Be", "tags": "1000100101101101111100110000111110100111001011001001100111001011001001112222122121212212112222211222212112121122122112121111112121122112221111111111111111111111111111", "positions_angstrom": [[1.74, 3.1, 10.772], [0.858, 0.258, 6.534], [0.683, 7.931, 6.186], [0.767, 7.976, 7.816], [9.959, 5.493, 16.389], [5.648, 7.048, 6.441], [1.409, 3.101, 6.599], [4.262, 6.013, 12.199], [6.904, 7.275, 5.388], [3.15, 1.247, 12.986], [0.096, 9.357, 12.098], [8.52, 2.298, 8.062], [7.928, 3.932, 13.009], [4.323, 1.966, 12.092], [2.857, 6.079, 7.906], [2.484, 10.456, 12.246], [2.651, 6.222, 11.999], [4.881, 1.353, 10.664], [8.93, 7.556, 11.16], [1.893, 8.938, 10.17], [10.346, 3.455, 6.341], [1.143, 9.414, 5.652], [2.154, 2.463, 13.305], [9.341, 9.11, 11.085], [4.306, 6.373, 5.785], [8.108, 4.556, 6.84], [7.948, 8.412, 7.473], [8.141, 2.042, 5.588], [7.95, 9.885, 11.465], [7.568, 2.563, 9.401], [9.377, 5.036, 11.184], [2.311, 6.115, 10.418], [5.466, 6.593, 11.275], [8.178, 8.204, 5.852], [6.441, 9.405, 11.046], [1.36, 10.481, 8.057], [1.685, 6.778, 5.658], [3.636, 1.594, 9.621], [6.5, 9.214, 9.456], [2.188, 7.717, 12.502], [8.206, 0.493, 6.142], [6.148, 6.028, 7.589], [9.038, 3.619, 11.851], [6.993, 0.261, 7.237], [1.834, 5.012, 12.696], [1.685, 9.126, 11.786], [1.627, 2.932, 8.186], [8.802, 3.104, 6.665], [9.926, 9.456, 9.601], [5.395, 8.51, 7.17], [6.852, 3.969, 9.091], [8.527, 2.592, 10.717], [4.793, 6.56, 9.78], [9.749, 0.4, 6.656], [2.838, 5.842, 6.312], [2.661, 2.904, 9.456], [8.357, 6.162, 10.66], [6.873, 5.794, 11.227], [6.639, 9.308, 7.905], [1.596, 1.596, 5.966], [1.421, 3.485, 12.315], [2.412, 4.269, 6.026], [5.916, 8.063, 11.742], [6.274, 1.693, 9.878], [9.667, 7.594, 5.663], [8.064, 9.692, 5.147], [3.462, 5.742, 9.34], [0.899, 9.18, 8.907], [7.376, 5.182, 8.157], [8.358, 6.102, 9.043], [10.365, 3.149, 12.596], [3.716, 4.138, 9.367], [4.665, 6.528, 22.041], [4.334, 8.277, 23.852], [3.186, 10.028, 23.426], [7.143, 4.778, 23.806], [1.074, 3.188, 17.864], [9.588, 8.28, 23.849], [7.186, 10.031, 21.847], [6.467, 7.294, 14.694], [0.522, 1.278, 22.32], [1.015, 6.748, 17.861], [5.779, 4.777, 22.328], [5.296, 9.939, 18.354], [3.189, 3.027, 23.424], [1.891, 4.783, 23.802], [6.193, 4.27, 20.035], [7.192, 6.522, 21.845], [5.314, 5.787, 16.431], [6.944, 10.169, 19.602], [4.662, 3.028, 22.033], [4.66, 10.03, 22.042], [9.913, 6.531, 22.037], [1.89, 1.278, 23.792], [9.587, 4.783, 23.853], [2.138, 10.106, 19.678], [5.93, 8.437, 20.288], [8.442, 6.528, 23.429], [5.777, 1.28, 22.331], [9.585, 1.274, 23.848], [8.44, 3.029, 23.435], [1.158, 0.484, 15.625], [1.937, 3.032, 21.84], [5.166, 4.855, 18.461], [9.726, 9.84, 19.686], [7.192, 3.028, 21.848], [2.407, 8.998, 14.922], [9.913, 3.032, 22.044], [0.764, 1.16, 20.24], [9.812, 3.576, 17.136], [9.906, 10.028, 22.031], [7.146, 8.277, 23.798], [1.95, 2.935, 19.586], [1.937, 10.025, 21.839], [1.941, 6.527, 21.84], [7.609, 2.758, 19.809], [7.483, 1.269, 15.999], [4.331, 1.282, 23.852], [4.854, 7.886, 18.66], [3.189, 6.527, 23.427], [3.674, 6.161, 18.798], [4.887, 1.66, 18.106], [1.835, 6.656, 19.652], [6.948, 1.821, 18.108], [1.164, 4.809, 20.153], [8.485, 9.962, 18.062], [0.528, 4.782, 22.325], [3.472, 0.715, 14.504], [1.893, 8.28, 23.797], [3.191, 1.147, 19.215], [0.658, 8.344, 20.254], [8.44, 10.027, 23.428], [7.143, 1.282, 23.807], [9.944, 10.102, 16.51], [8.344, 8.436, 20.04], [4.333, 4.774, 23.847], [0.526, 8.281, 22.322], [5.775, 8.279, 22.328], [8.534, 0.953, 20.168], [5.842, 1.332, 20.193], [5.0, 8.241, 16.578], [6.385, 6.578, 18.861], [3.323, 10.367, 16.811], [5.878, 4.152, 14.37], [8.408, 10.233, 15.314], [5.586, 0.704, 16.303], [6.963, 1.874, 14.073], [5.188, 3.4, 16.96], [2.535, 7.489, 14.852], [10.121, 8.055, 16.276], [1.432, 6.575, 15.38], [7.177, 3.374, 14.232], [5.358, 4.359, 15.78], [9.425, 1.65, 16.763], [0.695, 9.959, 18.266], [7.225, 7.295, 20.11], [5.192, 10.384, 11.249], [0.359, 6.73, 16.444], [3.16, 8.396, 19.641], [3.93, 6.896, 14.743], [7.996, 3.461, 15.56], [2.543, 10.388, 15.481], [5.253, 7.08, 15.468], [3.812, 3.45, 19.046], [8.869, 3.844, 18.788], [4.912, 9.886, 16.731]]}, "structure_after_r2SCAN": {"cell_angstrom": [10.5, 10.5, 29.0], "elements": "O Si Si O O Si Si O O Si O O O O O O Si Si O O O O O Si O O O O O Si O O Si Si Si O O O O O Si O Si O O Si O Si O O O O O O Si Si Si O Si O Si O O O O O Si Si Si O O O O O Hf O O O O O Hf O Hf O Hf O O O O Hf O O O O O Hf O Hf Hf O Hf O O Hf Hf O O O O Hf O O Hf O O Hf Hf O Hf Hf O Hf Hf O O O Hf O O O O Hf O Hf O O Hf Hf O O O O O O O O O O Be O O P Be O O Be O P O O O P P O O Be", "tags": "1000100101101101111100110000111110100111001011001001100111001011001001112222122121212212112222211222212112121122122112121111112121122112221111111111111111111111111111", "positions_angstrom": [[1.822, 3.046, 10.786], [0.858, 0.258, 6.534], [0.683, 7.931, 6.186], [0.767, 7.976, 7.816], [10.669, 5.326, 16.538], [5.648, 7.048, 6.441], [1.409, 3.101, 6.599], [4.239, 6.011, 12.231], [6.904, 7.275, 5.388], [3.241, 1.177, 13.024], [0.109, 9.357, 12.084], [8.52, 2.298, 8.062], [8.042, 3.807, 13.094], [4.367, 1.929, 12.085], [2.857, 6.079, 7.906], [2.53, 10.398, 12.299], [2.623, 6.179, 11.992], [4.896, 1.324, 10.647], [8.931, 7.536, 11.167], [1.906, 8.951, 10.16], [10.346, 3.455, 6.341], [1.143, 9.414, 5.652], [2.215, 2.378, 13.341], [9.348, 9.09, 11.087], [4.306, 6.373, 5.785], [8.108, 4.556, 6.84], [7.948, 8.412, 7.473], [8.141, 2.042, 5.588], [7.954, 9.864, 11.468], [7.574, 2.567, 9.405], [9.374, 5.014, 11.233], [2.303, 6.034, 10.412], [5.454, 6.567, 11.301], [8.178, 8.204, 5.852], [6.453, 9.369, 11.043], [1.36, 10.481, 8.057], [1.685, 6.778, 5.658], [3.662, 1.565, 9.593], [6.522, 9.166, 9.455], [2.148, 7.67, 12.442], [8.206, 0.493, 6.142], [6.148, 6.028, 7.589], [9.09, 3.573, 11.869], [6.993, 0.261, 7.237], [1.863, 4.942, 12.714], [1.697, 9.104, 11.783], [1.627, 2.932, 8.186], [8.802, 3.104, 6.665], [9.923, 9.439, 9.599], [5.395, 8.51, 7.17], [6.852, 3.969, 9.091], [8.538, 2.591, 10.715], [4.784, 6.532, 9.803], [9.749, 0.4, 6.656], [2.838, 5.842, 6.312], [2.69, 2.877, 9.436], [8.351, 6.132, 10.696], [6.864, 5.764, 11.267], [6.639, 9.308, 7.905], [1.596, 1.596, 5.966], [1.495, 3.403, 12.331], [2.412, 4.269, 6.026], [5.925, 8.037, 11.764], [6.292, 1.679, 9.877], [9.667, 7.594, 5.663], [8.064, 9.692, 5.147], [3.464, 5.71, 9.334], [0.899, 9.18, 8.907], [7.376, 5.182, 8.157], [8.348, 6.082, 9.074], [10.435, 3.062, 12.551], [3.742, 4.112, 9.324], [5.272, 6.434, 22.33], [4.942, 8.184, 24.141], [3.793, 9.934, 23.715], [7.75, 4.684, 24.095], [1.624, 3.066, 18.134], [10.195, 8.187, 24.138], [7.793, 9.938, 22.135], [7.24, 7.117, 15.147], [1.129, 1.184, 22.609], [1.517, 6.607, 18.198], [6.386, 4.684, 22.616], [5.806, 9.87, 18.62], [3.796, 2.934, 23.713], [2.498, 4.69, 24.091], [6.806, 4.167, 20.325], [7.799, 6.428, 22.133], [5.8, 5.723, 16.755], [7.505, 10.085, 19.854], [5.269, 2.934, 22.322], [5.268, 9.937, 22.33], [10.52, 6.438, 22.325], [2.497, 1.184, 24.081], [10.194, 4.69, 24.142], [2.679, 10.023, 19.919], [6.489, 8.361, 20.558], [9.049, 6.435, 23.718], [6.384, 1.187, 22.62], [10.192, 1.18, 24.137], [9.048, 2.936, 23.723], [1.57, 0.149, 15.735], [2.544, 2.938, 22.129], [5.748, 4.791, 18.805], [10.28, 9.712, 19.987], [7.799, 2.935, 22.137], [2.969, 8.817, 14.825], [10.52, 2.938, 22.333], [1.364, 1.083, 20.528], [10.401, 3.434, 17.34], [10.514, 9.935, 22.32], [7.753, 8.184, 24.087], [2.511, 2.842, 19.859], [2.544, 9.932, 22.128], [2.548, 6.434, 22.128], [8.219, 2.648, 20.082], [7.965, 1.189, 16.225], [4.938, 1.189, 24.141], [5.418, 7.818, 18.918], [3.796, 6.434, 23.716], [4.242, 6.084, 19.136], [5.487, 1.614, 18.447], [2.413, 6.561, 19.947], [7.568, 1.62, 18.41], [1.739, 4.705, 20.445], [9.033, 9.809, 18.372], [1.135, 4.689, 22.614], [3.726, 0.656, 14.505], [2.501, 8.187, 24.085], [3.71, 1.04, 19.331], [1.246, 8.262, 20.542], [9.047, 9.934, 23.717], [7.75, 1.189, 24.096], [10.412, 9.921, 16.773], [8.91, 8.324, 20.353], [4.94, 4.68, 24.136], [1.133, 8.188, 22.61], [6.382, 8.186, 22.617], [9.12, 0.851, 20.457], [6.421, 1.253, 20.475], [5.612, 8.176, 16.842], [6.954, 6.504, 19.151], [3.785, 10.114, 16.805], [6.236, 4.007, 14.704], [8.798, 10.067, 15.664], [6.029, 0.708, 16.608], [7.33, 1.735, 14.308], [5.891, 3.346, 17.345], [3.267, 7.361, 15.126], [10.78, 7.895, 16.487], [2.249, 6.462, 15.815], [7.522, 3.243, 14.43], [5.914, 4.291, 16.147], [9.95, 1.535, 16.914], [1.207, 9.868, 18.526], [7.782, 7.216, 20.38], [5.2, 10.347, 11.213], [1.03, 6.584, 16.72], [3.712, 8.332, 19.862], [4.697, 6.895, 14.89], [8.487, 3.363, 15.648], [2.991, 10.163, 15.501], [5.931, 6.998, 15.77], [4.383, 3.364, 19.368], [9.422, 3.713, 18.97], [5.374, 9.837, 16.963]]}, "run_times": ["melt and quench of 2 cells with the learned potential PET-MAD, 64 runs (166 atoms): 2,256 to 5,092 s each on 4 vCPUs (AMD EPYC, Intel Xeon).", "r²SCAN relaxation, 126 runs (166 atoms): 120 to 810 s each on 16 vCPUs (AMD EPYC, Intel Xeon).", "HSE06 single point, 4 runs (166 atoms): 592 to 668 s each on 16 vCPUs (AMD EPYC, Intel Xeon)."]}